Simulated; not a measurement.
{"formula": "CaHfO3", "space_group": "Cmcm", "property": "infrared spectrum", "method": {"name": "r²SCAN, from the harmonic vibrations at Γ and the Born charges", "program": "dft", "known_error": "In our tests of r²SCAN on 200 measured infrared and Raman lines of 41 crystals, half of the frequencies were within 1.6% and nine in ten within 7%, soft ones worst, but no intensity was compared with a measurement."}, "notes": ["By symmetry, the optical modes are 7Ag + 7B1g + 4B2g + 6B3g, seen in Raman spectra alone; 9B1u + 10B2u + 8B3u, seen in infrared spectra alone; and 6Au, seen in neither.", "Only a few kinds of bond are examined in naming a mode's motion, so it may also stretch others.", "The lines are at their harmonic, transverse frequencies, and a negative one is imaginary. Stability away from Γ wasn't calculated. Intensities are areas, averaged over directions and for a mole of the formula as it's written. A relative one has the largest as 100, and is null where symmetry forbids the line. Brackets give the direction of the field that is absorbed. Only the main shares of the kinetic energy are given.", "The values leave out spin–orbit coupling.", "The remaining notes are on the crystal's structure and ground state.", "The gap in r²SCAN is typically 20 to 30% too narrow, by our tests."], "caution": "Some of these results are doubtful; see the notes after them.", "structure": {"cell": {"a": 7.967, "b": 8.032, "c": 8.041}, "sites": [["Ca", "4c", 0, 0.0071, 0.25], ["Ca", "4c", 0, 0.4819, 0.25], ["Hf", "8d", 0.25, 0.25, 0], ["O", "8e", 0.1864, 0, 0], ["O", "8f", 0, 0.3088, 0.5521], ["O", "8g", 0.1904, 0.2582, 0.25]], "relaxed_in": "r²SCAN", "starting_structure": "a calculated one from the Alexandria database"}, "values": {"infrared_active_lines": 27, "strongest_line_cm-1": null, "as_calculated_for_the_unstable_structure": {"strongest_line_cm-1": 557, "its_intensity_km_per_mol": 549, "total_intensity_km_per_mol": 5549, "highest_polar_longitudinal_frequency_cm-1": 747, "lines": [{"frequency_cm-1": -114, "symmetry": "B1g", "relative_intensity": null, "raman_active": true, "kinetic_energy": "O 87%"}, {"frequency_cm-1": 54, "symmetry": "B1u (∥ c)", "relative_intensity": 20, "raman_active": false, "kinetic_energy": "Hf 44%, O 43%"}, {"frequency_cm-1": 69, "symmetry": "B2u (∥ b)", "relative_intensity": 34, "raman_active": false, "kinetic_energy": "Ca 60%, Hf 25%, O 15%"}, {"frequency_cm-1": 82, "symmetry": "B3u (∥ a)", "relative_intensity": 25, "raman_active": false, "kinetic_energy": "Hf 40%, Ca 35%, O 25%"}, {"frequency_cm-1": 89, "symmetry": "Au", "relative_intensity": null, "raman_active": false, "kinetic_energy": "Hf 89%"}, {"frequency_cm-1": 117, "symmetry": "Au", "relative_intensity": null, "raman_active": false, "kinetic_energy": "Hf 97%"}, {"frequency_cm-1": 122, "symmetry": "Ag", "relative_intensity": null, "raman_active": true, "kinetic_energy": "Ca 92%"}, {"frequency_cm-1": 131, "symmetry": "B1u (∥ c)", "relative_intensity": 26, "raman_active": false, "kinetic_energy": "Ca 52%, Hf 31%, O 17%"}, {"frequency_cm-1": 141, "symmetry": "B3u (∥ a)", "relative_intensity": 57, "raman_active": false, "kinetic_energy": "Ca 65%, O 33%"}, {"frequency_cm-1": 148, "symmetry": "B1u (∥ c)", "relative_intensity": 7, "raman_active": false, "kinetic_energy": "Ca 60%, O 20%, Hf 19%"}, {"frequency_cm-1": 151, "symmetry": "B2u (∥ b)", "relative_intensity": 16, "raman_active": false, "kinetic_energy": "Hf 42%, Ca 30%, O 27%"}, {"frequency_cm-1": 154, "symmetry": "B3g", "relative_intensity": null, "raman_active": true, "kinetic_energy": "Ca 76%, O 24%"}, {"frequency_cm-1": 171, "symmetry": "B1g", "relative_intensity": null, "raman_active": true, "kinetic_energy": "Ca 94%"}, {"frequency_cm-1": 171, "symmetry": "B3u (∥ a)", "relative_intensity": 25, "raman_active": false, "kinetic_energy": "Hf 58%, Ca 23%, O 19%"}, {"frequency_cm-1": 172, "symmetry": "B2u (∥ b)", "relative_intensity": 0, "raman_active": false, "kinetic_energy": "Hf 69%, O 26%"}, {"frequency_cm-1": 179, "symmetry": "Ag", "relative_intensity": null, "raman_active": true, "kinetic_energy": "O 74%, Ca 26%"}, {"frequency_cm-1": 184, "symmetry": "Au", "relative_intensity": null, "raman_active": false, "kinetic_energy": "Hf 60%, O 40%"}, {"frequency_cm-1": 186, "symmetry": "B1u (∥ c)", "relative_intensity": 40, "raman_active": false, "kinetic_energy": "O 43%, Hf 37%, Ca 20%"}, {"frequency_cm-1": 187, "symmetry": "B1g", "relative_intensity": null, "raman_active": true, "kinetic_energy": "Ca 86%"}, {"frequency_cm-1": 203, "symmetry": "B1u (∥ c)", "relative_intensity": 4, "raman_active": false, "kinetic_energy": "Hf 57%, O 26%, Ca 17%"}, {"frequency_cm-1": 215, "symmetry": "B2u (∥ b)", "relative_intensity": 3, "raman_active": false, "kinetic_energy": "O 74%"}, {"frequency_cm-1": 217, "symmetry": "B3g", "relative_intensity": null, "raman_active": true, "kinetic_energy": "O 76%, Ca 24%"}, {"frequency_cm-1": 225, "symmetry": "B2u (∥ b)", "relative_intensity": 96, "raman_active": false, "kinetic_energy": "O 64%, Hf 27%"}, {"frequency_cm-1": 233, "symmetry": "B3g", "relative_intensity": null, "raman_active": true, "kinetic_energy": "Ca 80%, O 20%"}, {"frequency_cm-1": 235, "symmetry": "B1u (∥ c)", "relative_intensity": 68, "raman_active": false, "kinetic_energy": "O 50%, Hf 35%, Ca 15%"}, {"frequency_cm-1": 236, "symmetry": "Ag", "relative_intensity": null, "raman_active": true, "kinetic_energy": "Ca 63%, O 37%"}, {"frequency_cm-1": 237, "symmetry": "B3u (∥ a)", "relative_intensity": 10, "raman_active": false, "kinetic_energy": "Hf 60%, O 20%, Ca 20%"}, {"frequency_cm-1": 257, "symmetry": "B3u (∥ a)", "relative_intensity": 68, "raman_active": false, "kinetic_energy": "O 59%, Hf 35%"}, {"frequency_cm-1": 263, "symmetry": "Au", "relative_intensity": null, "raman_active": false, "kinetic_energy": "Hf 51%, O 49%"}, {"frequency_cm-1": 287, "symmetry": "B2g", "relative_intensity": null, "raman_active": true, "kinetic_energy": "O 100%"}, {"frequency_cm-1": 288, "symmetry": "B3u (∥ a)", "relative_intensity": 50, "raman_active": false, "kinetic_energy": "O 71%, Ca 15%"}, {"frequency_cm-1": 291, "symmetry": "B2u (∥ b)", "relative_intensity": 51, "raman_active": false, "kinetic_energy": "Ca 60%, O 22%, Hf 18%"}, {"frequency_cm-1": 313, "symmetry": "Ag", "relative_intensity": null, "raman_active": true, "kinetic_energy": "O 86%"}, {"frequency_cm-1": 332, "symmetry": "B1g", "relative_intensity": null, "raman_active": true, "kinetic_energy": "O 95%"}, {"frequency_cm-1": 335, "symmetry": "B2u (∥ b)", "relative_intensity": 17, "raman_active": false, "kinetic_energy": "O 83%, Hf 16%"}, {"frequency_cm-1": 343, "symmetry": "B1u (∥ c)", "relative_intensity": 48, "raman_active": false, "kinetic_energy": "O 85%"}, {"frequency_cm-1": 344, "symmetry": "Ag", "relative_intensity": null, "raman_active": true, "kinetic_energy": "O 97%"}, {"frequency_cm-1": 345, "symmetry": "B3u (∥ a)", "relative_intensity": 7, "raman_active": false, "kinetic_energy": "O 57%, Hf 23%, Ca 20%"}, {"frequency_cm-1": 359, "symmetry": "B3g", "relative_intensity": null, "raman_active": true, "kinetic_energy": "O 83%, Ca 17%"}, {"frequency_cm-1": 388, "symmetry": "B2u (∥ b)", "relative_intensity": 3, "raman_active": false, "kinetic_energy": "O 87%"}, {"frequency_cm-1": 408, "symmetry": "B1g", "relative_intensity": null, "raman_active": true, "kinetic_energy": "O 98%"}, {"frequency_cm-1": 433, "symmetry": "Ag", "relative_intensity": null, "raman_active": true, "kinetic_energy": "O 99%"}, {"frequency_cm-1": 447, "symmetry": "B3g", "relative_intensity": null, "raman_active": true, "kinetic_energy": "O 99%"}, {"frequency_cm-1": 462, "symmetry": "B2u (∥ b)", "relative_intensity": 25, "raman_active": false, "kinetic_energy": "O 86%"}, {"frequency_cm-1": 479, "symmetry": "Ag", "relative_intensity": null, "raman_active": true, "kinetic_energy": "O 99%"}, {"frequency_cm-1": 488, "symmetry": "Au", "relative_intensity": null, "raman_active": false, "kinetic_energy": "O 99%", "motion": "stretches Hf–O"}, {"frequency_cm-1": 510, "symmetry": "B3u (∥ a)", "relative_intensity": 86, "raman_active": false, "kinetic_energy": "O 99%", "motion": "stretches Hf–O"}, {"frequency_cm-1": 534, "symmetry": "B1u (∥ c)", "relative_intensity": 26, "raman_active": false, "kinetic_energy": "O 98%", "motion": "stretches Hf–O"}, {"frequency_cm-1": 543, "symmetry": "Au", "relative_intensity": null, "raman_active": false, "kinetic_energy": "O 98%", "motion": "stretches Hf–O"}, {"frequency_cm-1": 557, "symmetry": "B2u (∥ b)", "relative_intensity": 100, "raman_active": false, "kinetic_energy": "O 98%", "motion": "stretches Hf–O"}, {"frequency_cm-1": 571, "symmetry": "B1u (∥ c)", "relative_intensity": 97, "raman_active": false, "kinetic_energy": "O 99%", "motion": "stretches Hf–O"}, {"frequency_cm-1": 580, "symmetry": "B2g", "relative_intensity": null, "raman_active": true, "kinetic_energy": "O 100%", "motion": "stretches Hf–O"}, {"frequency_cm-1": 591, "symmetry": "B1g", "relative_intensity": null, "raman_active": true, "kinetic_energy": "O 100%", "motion": "stretches Hf–O"}, {"frequency_cm-1": 614, "symmetry": "B2g", "relative_intensity": null, "raman_active": true, "kinetic_energy": "O 100%", "motion": "stretches Hf–O"}, {"frequency_cm-1": 779, "symmetry": "B1g", "relative_intensity": null, "raman_active": true, "kinetic_energy": "O 100%", "motion": "stretches Hf–O"}, {"frequency_cm-1": 781, "symmetry": "B3g", "relative_intensity": null, "raman_active": true, "kinetic_energy": "O 98%", "motion": "stretches Hf–O"}, {"frequency_cm-1": 817, "symmetry": "B2g", "relative_intensity": null, "raman_active": true, "kinetic_energy": "O 100%", "motion": "stretches Hf–O"}]}}, "ground_state": {"method": "r²SCAN", "program": "dft", "energy_above_hull_meV_per_atom": 32, "magnetic_order": "none"}, "notes_on_the_results": {"notes": ["The second strongest line, at 571 cm⁻¹, is 97% as strong as the strongest, so a small error could make them change places. No line or strength counts as a value, since the structure is unstable.", "The Born charges, as means over directions and each element's atoms, are 2.48 for Ca, 5.51 for Hf and −2.67 for O. A line's dipole needn't follow from the mean Born charges, since their principal values run from −4.32 to −1.70 for O.", "An imaginary frequency means that in r²SCAN the crystal would distort along that vibration. Moving the atoms along the vibration at 114i cm⁻¹ would lower the space group to P2_1/m.", "The remaining notes are on the crystal's structure and ground state.", "The crystal lies 32 meV per atom above another structure of this formula, one from the Materials Project in space group Pnma."]}, "run_times": {"this_property": ["r²SCAN DFPT Γ-point phonons, permittivity and Born charges with their ground state (20 atoms, 32 k-points, further k-points of its own for the field's response): 31 s on 16 vCPUs (AMD EPYC)."]}}